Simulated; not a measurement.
{"formula": "Cu", "space_group": "Fm-3m", "property": "vacancy", "of": {"defect": "Cu vacancy", "charge": 0}, "method": {"name": "r²SCAN supercell, relaxed in a fixed cell", "program": "dft", "known_error": "In 25 pure metals the vacancy's energy was 0.3 eV from the measured one on average and up to 1.1 eV off; no alloy or metallic compound was checked, and of magnetic compounds only two oxides, whose O vacancies were 0.3 and 0.9 eV too high."}, "notes": ["It is in a supercell of 64 atoms that repeats every 10.1 Å."], "caution": "The crystal's structure or ground state is in some doubt; see the notes after the results.", "values": {"formation_energy_with_its_atom_put_in_its_element_eV": 1.16, "the_same_with_no_atom_moved_eV": 1.19, "element_as": "fcc Cu (space group Fm-3m)", "change_of_net_moment_muB": 0.0}, "measured": ["The measured formation enthalpy of a vacancy is 1.26 eV, by positron annihilation (quoted by Nandi and Valsakumar, arXiv:1109.3028, 2011).", "Measured on Cu (Fm-3m): vacancy formation energy 1.29 eV (monovacancy).", "Measured on Cu (fcc, Fm-3m): vacancy formation energy 1.27 eV (monovacancy, quenching).", "Measured on Cu (fcc, Fm-3m): vacancy formation energy 1.24 eV (monovacancy, positron annihilation)."], "structure": {"cell": {"a": 3.577}, "sites": [["Cu", "4a", 0, 0, 0]], "relaxed_in": "r²SCAN", "starting_structure": "a measured one from the Crystallography Open Database"}, "ground_state": {"method": "r²SCAN", "program": "dft", "energy_above_hull_meV_per_atom": 0, "magnetic_order": "none"}, "notes_on_the_results": {"notes": ["Relaxing moves the nearest atoms: 12 Cu by 0.02 Å inwards on average.", "A learned potential (PET-OMat) gave DFT its first guess, and found no other low minimum by pushing the atoms around this vacancy.", "The remaining notes are on the crystal's structure and ground state.", "Learned potentials relaxed some other structures of this formula and put them higher, and DFT didn't calculate them, so one may still be lower."]}, "run_times": {"this_property": ["The learned potential PET-OMat, relaxations of a supercell with a vacancy (63 atoms, 1 defect position): 28 s on 16 vCPUs (Intel Xeon).", "r²SCAN relaxation in a fixed cell, 2 runs (3×3×3 k-mesh, 4 steps): 85 s (63 atoms) and 88 s (64 atoms) on 16 vCPUs (Intel Xeon).", "r²SCAN single point, 3 runs (63 atoms): from 79 s to 3.5 min (both of those: 3×3×3 k-mesh, spin-polarised) on 16 vCPUs (Intel Xeon), summing to 6.4 min.", "r²SCAN single point, 3 runs: from 3 s (1 atom, 12×12×12 k-mesh) to 78 s (63 atoms, 3×3×3 k-mesh) on 4 vCPUs (Intel Xeon), summing to 86 s.", "Together these used 2.7 vCPU-hours.", "Its runs, timed or not, include those on the perfect crystal, but not any shared ones behind its element's energy."]}}